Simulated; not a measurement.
{"formula": "TaMn3Ni12", "space_group": "P4/mmm", "property": "magnetic moments under pressure", "method": {"name": "r²SCAN, from cells of slightly less and more volume with the shape and atoms relaxed, at 0 K", "program": "dft", "known_error": "In our tests of r²SCAN on three strongly magnetic metals, the net moment's fall with pressure was within 12% of the measured one in two of them, but three times too small in YFe₂, and in 29 crystals whose d ln m/d ln V was 1 or more, another meta-GGA found no magnetic order in half, and typically differed by a factor of two in the rest."}, "notes": ["The values leave out spin–orbit coupling.", "The remaining notes are on the crystal's structure and ground state.", "r²SCAN can give a metal moments that are too large, or that the real one lacks, and can choose the wrong order."], "caution": "The crystal's structure or ground state is in some doubt; see the notes after the results.", "values": {"log_moment_slope_with_log_volume": 0.75, "hydrostatic_bulk_modulus_GPa": 197}, "structure": {"cell": {"a": 3.581, "c": 14.233}, "sites": [["Ta", "1a", 0, 0, 0], ["Mn", "1b", 0, 0, 0.5], ["Mn", "2g", 0, 0, 0.2555], ["Ni", "1c", 0.5, 0.5, 0], ["Ni", "1d", 0.5, 0.5, 0.5], ["Ni", "2h", 0.5, 0.5, 0.2512], ["Ni", "4i", 0, 0.5, 0.1277], ["Ni", "4i", 0, 0.5, 0.3768]], "relaxed_in": "r²SCAN", "starting_structure": "a calculated one from the Alexandria database"}, "ground_state": {"method": "r²SCAN", "program": "dft", "energy_above_hull_meV_per_atom": 8, "magnetic_order": "ferromagnetic", "kind_of_order_is_decided_in_this_method": false}, "notes_on_the_results": {"notes": ["With 2% less and more volume (steps of 0.02 in ln V), and the shape and atoms relaxed, in the same magnetic order, the pressure changes by +4.12 and −3.74 GPa, which is a bulk modulus of 197 GPa. Each 1% of volume changes a by 0.31% and c by 0.37%.", "The integral of the spin density's size, which is 1.20 μB per atom, changes by −1.52% when squeezed and by +1.50% when stretched, so d ln m/d ln V is 0.75. The net moment changes by −0.211 and +0.205 μB per formula unit.", "The remaining notes are on the crystal's structure and ground state.", "The magnetic order is undecided, since the lowest states are too close to rank with confidence."]}, "run_times": {"this_property": ["r²SCAN relaxation in a fixed cell, 7 runs (16 atoms, 484 k-points, spin-polarised): from 39 s (3 steps) to 97 s (4 steps) on 16 vCPUs (Intel Xeon), summing to 7.5 min."]}}